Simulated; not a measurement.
{"step": "CHF2* → CF2* + H*", "face": "Rh(111)", "about": "Part of a network of reactions for the thermal atomic layer deposition of Rh on itself. The slab was cut from the crystal at rev-vdW-DF2's lattice (a = 3.811 Å), and is 6.6 Å thick, with its lowest 50% of atoms held. In rev-vdW-DF2's tests of this slab with Cl, CO and an adatom, a finer k-mesh than the energies' moved an energy of adsorption by up to 0.01 eV (0.6%), a wider cell (where the site was the same) by 0.04 eV (2.1%), and more held layers by 0.06 eV (3.0%), where the percentages are of those energies' mean size. The clean slab has no moment in rev-vdW-DF2, but r²SCAN+rVV10 has a magnetic state that is 3 meV an atom lower, which isn't used.", "method": "Plane-wave PAW DFT in our DFT code. rev-vdW-DF2 made the structures and vibrations, from starts that learned potentials proposed, and r²SCAN+rVV10, optB88-vdW and RPBE are single points on those structures. optB88-vdW is close kin to rev-vdW-DF2, so their agreement shows little, and RPBE has no dispersion, so it binds large fragments too weakly. A star marks what is adsorbed. Each fragment is alone in its cell on a clean face, where a film that grows is crowded and rough. Energies are electronic, with no zero-point energy unless they say so. The slab is Rh64, with its lowest 32 atoms held, in a cell of 1.01 nm² by 22.5 Å, with a dipole correction. Its k-mesh is 2×2 shifted for structures and 3×3 shifted for energies, which are extrapolated from a Gaussian smearing of 0.2 eV. Each energy had a search for lower electronic states. rev-vdW-DF2's also tested for a magnet, and the other methods have spin only where it found one. Wavenumbers are with the slab held still, so by the reduced mass the stretch of a bond to one of its atoms is too low, by up to about half where that atom is much the lighter. Reactants and products are each at their lowest found, and apart, from runs that aren't among those timed here. Atoms count as bonded within 1.22 times the sum of their covalent radii plus 0.1 Å, and hollows of different stacking aren't told apart.", "search": "The learned potential PET-MAD began 18 scans and 40 guesses with the bonds half made, and refined the lowest, which it also tried at 24 other places. Another learned potential climbed from 32 copies of the lowest tops. DFT tried 2 of the lowest paths, and a lower one may exist. Moves between sites and conformers are taken to be faster than the step. One calculator jumped between all these structures, which is the likely cause of any warning on its trajectory's energy.", "known_errors": ["Against 15 barriers of small molecules on Ru, Rh, Ir and NiAl, derived from measurements (three are those of functionals that match molecular beams, one of them RPBE), the mean absolute error was 0.41 eV (46% of the mean size) in rev-vdW-DF2, 0.50 (55%) in r²SCAN+rVV10, 0.35 (39%) in optB88-vdW and 0.16 (18%) in RPBE. On average rev-vdW-DF2 put the 7 from the gas 0.56 eV (77%) too low, the 5 splittings on the surface 0.29 eV (31%) too low and the 3 recombinations 0.28 eV (22%) too high. In rev-vdW-DF2, 29 differences between them of over 0.2 eV (0.87 on average) were 58% off, and 86% had the right sign. So rev-vdW-DF2 missed our pass mark (0.2 eV and 25%, with differences under 50% off and 85% right in sign). RPBE met it. Trends between faces are barely tested. No measured case had a halogen, a precursor or a large ligand, or was on Mo or a silicide.", "A random 162 steps were searched again on PET-MAD alone, about three times as hard and from another seed. In rev-vdW-DF2 its top was over 0.1 eV lower (about 14% of a typical barrier) in 24, and that much higher in 11. Only 10 of the lower ones were converged saddles that lead to the products, and those were at most 0.5 eV lower.", "As a test of the program alone, VASP made r²SCAN+rVV10 single points on the same structures for 1099 steps of smaller fragments without spin. Its barriers differed from our DFT code's by a mean 0.004 eV (0.6% of their mean size), and by at most 0.03."], "outcome": "The top is a saddle that was converged on DFT's forces, with a negative curvature along its mode. DFT relaxations from its two sides gave the structures before and after it. Those could stop at 0.05 eV/Å, so either may be a shelf and no true minimum.", "top_above_the_reactants_eV": {"rev-vdW-DF2": 0.35, "r²SCAN+rVV10": 0.29, "optB88-vdW": 0.46, "RPBE": 0.48, "range": "0.19 eV, 48% of their mean size (0.17 eV without RPBE)"}, "reaction_energy_eV": {"rev-vdW-DF2": -0.39, "r²SCAN+rVV10": -0.49, "optB88-vdW": -0.27, "RPBE": -0.23, "range": "0.26 eV, 75% of their mean size (0.22 eV without RPBE)", "signs": "agree"}, "rates": {"about": "By transition-state theory, at kT/h over the highest in free energy of the top and the two sides, with no tunnelling, diffusion or count of equivalent paths. Where two fragments meet, a constant is per site, and is to be multiplied by both coverages. The adsorbate's atoms vibrate harmonically on a rigid slab, with imaginary modes and those under 50 cm⁻¹ raised to that, which understates the entropy of what is loosely bound.", "°C": [200, 300, 400], "forward": {"rev-vdW-DF2_zero_point_change_to_the_top_eV": -0.12, "rev-vdW-DF2_prefactor_over_the_top_at_300_°C_per_s": "7.5e+11", "log10_rate_constant_per_s": {"rev-vdW-DF2": [9.4, 9.8, 10.2], "r²SCAN+rVV10": [10.0, 10.3, 10.6], "optB88-vdW": [8.3, 8.9, 9.4], "RPBE": [8.0, 8.7, 9.2], "range": [2.0, 1.6, 1.4], "range_without_RPBE": [1.7, 1.4, 1.2]}}, "backward": {"rev-vdW-DF2_zero_point_change_to_the_top_eV": 0.03, "rev-vdW-DF2_prefactor_over_the_top_at_300_°C_per_s": "5.6e+12", "log10_rate_constant_per_s": {"rev-vdW-DF2": [4.5, 6.0, 7.0], "r²SCAN+rVV10": [4.1, 5.6, 6.7], "optB88-vdW": [4.6, 6.1, 7.1], "RPBE": [4.9, 6.3, 7.2], "range": [0.8, 0.7, 0.5], "range_without_RPBE": [0.5, 0.5, 0.4]}}}, "in_rev-vdW-DF2": {"apart": {"CHF2*": "C to 1 Rh", "CF2*": "C to 2 Rh", "H*": "H to 3 Rh"}, "along_the_path": {"before": {"eV_against_the_top_on_the_structures_mesh": -0.32, "parting_C2–H3_Å": 1.1, "bonded": "C to 1 Rh"}, "top": {"eV_against_the_top_on_the_structures_mesh": 0.0, "parting_C2–H3_Å": 1.35, "bonded": "C to 2 Rh; H to 1 Rh"}, "after": {"eV_against_the_top_on_the_structures_mesh": -0.82, "parting_C2–H3_Å": 2.9, "bonded": "C to 2 Rh; H to 3 Rh"}}, "at_the_top": {"bonds_to_the_slab_Å": {"C2–Rh(s)": [2.05, 2.21], "H3–Rh(s)": [1.67]}, "own_bonds_Å": {"F1–C2": 1.38, "C2–H3": 1.35, "C2–F4": 1.38}, "bader_charge_e": -0.27, "bader_charges_e": {"F1": -0.62, "C2": 0.94, "H3": 0.02, "F4": -0.62}, "work_function_eV": {"clean": 5.43, "with_it": 5.54}, "d_band_centre_of_the_bonded_atoms_when_clean_eV": -1.77, "largest_move_of_a_slab_atom_Å": 0.14, "wavenumbers_cm-1": "174i 56 133 207 239 388 505 791 852 927 951 1841", "structure_Å": "F1 0.00 0.00 2.61; C2 0.17 -1.09 1.78; H3 1.53 -1.10 1.79; F4 -0.01 -2.18 2.60; Rh(s) 1.63 -1.06 0.12; Rh(s) -1.04 -1.07 0.13"}}, "run_times": ["a search for a fragment's poses with the learned potential PET-MAD (68 atoms): 453 s on 16 vCPUs (Intel Xeon).", "a search for a step's saddles with the learned potential PET-MAD (68 atoms): 541 s on 16 vCPUs (Intel Xeon).", "rev-vdW-DF2 search for a saddle and its ends in our DFT code, with the learned potential PET-MAD choosing the steps (68 atoms): 701 s on 16 vCPUs (AMD EPYC).", "rev-vdW-DF2 relaxation of a slab in our DFT code (64 atoms): 27 s on 16 vCPUs (AMD EPYC).", "rev-vdW-DF2 single point on a slab in our DFT code, with a search for lower electronic states, 3 runs (64 to 68 atoms): 21 to 314 s each on 16 vCPUs (AMD EPYC).", "r²SCAN+rVV10 single point on a slab in our DFT code, with a search for lower electronic states, 2 runs (64 to 68 atoms): 103 to 116 s each on 16 vCPUs (AMD EPYC).", "optB88-vdW single point on a slab in our DFT code, with a search for lower electronic states, 2 runs (64 to 68 atoms): 43 to 72 s each on 16 vCPUs (AMD EPYC, Intel Xeon).", "RPBE single point on a slab in our DFT code, with a search for lower electronic states, 2 runs (64 to 68 atoms): 26 to 32 s each on 16 vCPUs (AMD EPYC).", "searches for saddles and their ends with a learned potential, and not DFT (68 atoms): 19 s on one shared H100.", "rev-vdW-DF2 force constants of an adsorbate by finite differences in our DFT code (68 atoms): 466 s on 16 vCPUs (Intel Xeon)."]}